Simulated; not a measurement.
{"formula": "La6AlTe2", "space_group": "P-62m", "property": "plasma frequency and Fermi velocity", "method": {"name": "r²SCAN+rVV10", "program": "The DFT code and BoltzTraP2 26.3.1", "known_error": "In our tests on 28 metals, its plasma frequencies missed the measured ones by 13% in the median and were mostly too high, most of all in the magnets Fe and FeSn, at 1.7 and 2.6 times the measured."}, "notes": ["BoltzTraP2 interpolated the bands from 335 irreducible k-points. The sums over the Fermi surface are at 300 K, without spin–orbit coupling. The plasma frequency is Drude's, unscreened. All electrons are taken to have one mean free path λ, which isn't calculated. Correlations that make electrons heavier are left out.", "These are the figures of the magnetic order that is given, and can change much with that order.", "The remaining notes are on the crystal's structure and ground state.", "r²SCAN+rVV10 can give a metal moments that are too large, or that the real one lacks, and can choose the wrong order."], "caution": "The crystal's structure or ground state is in some doubt; see the notes after the results.", "structure": {"cell": {"a": 8.693, "c": 4.423}, "sites": [["La", "3f", 0.4215, 0, 0], ["La", "3g", 0.7498, 0, 0.5], ["Al", "1a", 0, 0, 0], ["Te", "2d", "1/3", "2/3", 0.5]], "relaxed_in": "r²SCAN+rVV10", "starting_structure": "a calculated one from the Alexandria database"}, "values": {"plasma_frequency_eV": 2.09, "rms_fermi_velocity_1e5_m_per_s": 2.72, "resistivity_times_mean_free_path_1e-16_ohm_m2": 32.4, "lowest_plasma_frequency_eV": 1.63, "highest_plasma_frequency_eV": 2.81, "resistivity_times_mean_free_path_along_best_axis_1e-16_ohm_m2": 18.9, "resistivity_times_mean_free_path_along_worst_axis_1e-16_ohm_m2": 50.4, "spin_polarisation_of_current_percent": 12}, "ground_state": {"method": "r²SCAN+rVV10", "program": "dft", "energy_above_hull_meV_per_atom": 35, "magnetic_order": "ferrimagnetic", "kind_of_order_is_decided_in_this_method": false}, "notes_on_the_results": {"notes": ["The plasma frequency is 1.63 eV in the ab plane and 2.81 along c, with a root mean square of 2.09.", "The resistivity times λ is 50.4 × 10⁻¹⁶ Ω m² in the ab plane and 18.9 along c, with a harmonic mean of 32.4.", "The mean plasma frequency is 1.57 eV for the majority spin and 1.39 eV for the minority spin, which add in squares. In these sums the two spins have 0.35 and 0.39 states per eV and atom, with root-mean-square velocities of 2.96 and 2.48 × 10⁵ m/s. With one relaxation time, the current's spin polarisation is 12%, in favour of the majority spin.", "The remaining notes are on the crystal's structure and ground state.", "The magnetic order is undecided, since the lowest states are too close to rank with confidence.", "In its magnetic order, a distortion strains the crystal by up to 0.3% and shifts atoms by up to 0.05 Å, which is averaged out in the structure that is given."]}, "run_times": {"this_property": ["r²SCAN+rVV10 single point with band energies, 5 runs (9 atoms, 396 k-points, spin-polarised): from 70 s (bands at 56 k-points) to 1.8 min (bands at 335 k-points) on 16 vCPUs (AMD EPYC), summing to 7.9 min.", "BoltzTraP2, band interpolation and Boltzmann transport, 3 runs (9 atoms, 14 bands): from 5 s (56 irreducible k-points) to 6 s (335 irreducible k-points) on 4 vCPUs (AMD EPYC), summing to 16 s.", "Together these used 2.1 vCPU-hours."]}}